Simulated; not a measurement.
{"subject": "A step of wet etching: the Ge–Si bond of Ge(OH)F₂–SiH₃, attacked in water by F⁻, with 3 further water molecules", "context": "The cluster is a free molecule that stands for one site of SiGe, with no lattice to hold it. The etchant is met in ammonium fluoride and buffered HF. Clusters and etchants are crossed systematically, so this needn't be a workable etch, and one step's rate isn't a film's etch rate.", "cluster_smiles": "[OH][Ge:1]([F])([F])[SiH3:2]", "etchant_smiles": "[F-:3]", "numbered_atoms": "1 is the centre, 2 leaves it, and 3 or an atom like it attacks. Protons on N, O, S and halogens are free to move, so the names are of the starting forms.", "total_charge": -1, "method": {"search": "A learned potential (OrbMol-v2), with a correction for the solvent that we fitted to DFT, searched at random for the complexes, intermediates and saddles, with protons passing directly or by way of the other molecules. It kept only paths on which the named etchant breaks the named bond, though a water may bind the centre too, and which leave the cluster's other bonds whole. So an attack by another of the molecules, on another bond or on a capping group may be faster. Most of that search ran on a quicker network that we taught to copy the potential, which then refined the lowest. All structures are closed shells, so no path by way of radicals, or of the solid's own electrons and holes, was searched.", "structures_and_vibrations": "B3LYP-D4 in PySCF, in a C-PCM continuum of water with SMD's radii (but at least 2 Å for metals), then converged the lowest candidates, followed each saddle downhill to both its ends by relaxations in short steps, and gave the vibrations, by differences of its forces. Its basis is def2-SVP on H to F, and def2-TZVP on heavier atoms without the main groups' f functions, with diffuse functions on N, chalcogens and halogens. Every structure, vibration and energy here is from DFT or beyond. ", "energies": "Final energies are single points by PySCF, in the def2-TZVPD basis with density fitting, in SMD's continuum of water at 25 °C, with SMD18's radii for Br and I and at least 2 Å for each metal. Elements past Kr have def2's scalar-relativistic core potentials, and there is no other relativity, no spin–orbit coupling and no counterpoise correction. The second continuum is C-PCM, with 1.2 times the van der Waals radii (1.32 Å for H, and at least 2.4 Å for metals) and no surface tensions. The values in a vacuum are on the same structures. There most ions with two or more negative charges don't bind their last electrons, which only the basis holds in. CCSD(T) is a composite estimate of its basis limit in a vacuum, with ωB97M-V's solvation energy added: Hartree–Fock in quadruple zeta, MP2's correlation extrapolated from triple and quadruple zeta (both by PySCF), and Psi4's DLPNO-CCSD(T) less its local MP2 in triple zeta, with its normal cut-offs, but for a tight one on pairs and looser ones on triples. The bases are jun-cc-pV(n+d)Z for H, B to F and Al to Cl, cc-pwCVnZ for the d block, and aug-cc-pwCVnZ less its highest diffuse shell for the heavier p block, with core potentials from Cu on. The d block's outer cores and the heavier p block's d shells are correlated, and other cores are frozen. On 14 small reactions of ours, the local approximation was 0.014 eV (0.6% of their mean size) from canonical CCSD(T) on average, and at most 0.04 eV (3%), and bound every complex a little too weakly.", "charges_and_bond_orders": "Charges, Wiberg's bond orders (both in intrinsic atomic orbitals) and frontier levels are ωB97M-V's in SMD. Atoms are numbered by their lines in that point's own structure, and angles are in degrees.", "free_energies": "A free energy adds to each method's energy the zero-point and thermal terms of a rigid rotor and harmonic oscillator, with Grimme's free-rotor entropy for soft modes, at 1 mol/L. Each state is the lowest arrangement that was found for it, with no symmetry number or entropy of conformers, so values are for one bond. Changes of conformer and of hydrogen bonds, the moves of protons away from an intermediate's centre or within the reactants' and products' complexes, and a metal's uptake of water are all taken to be fast.", "barriers_and_rates": "The barrier is the largest rise in free energy along the path, from the separate reactants, their complex, or any intermediate that is reached before that rise's top. B3LYP-D4, with estimated thermal terms, judges which minima off the path are so reached. But where such a minimum seemed deep enough to raise the barrier, and its way in lay within about 30 kJ/mol of that top, ωB97M-V at 25 °C settles it for all methods. Every method's barrier is along the path that is lowest by ωB97M-V, which needn't be its own lowest. Rates are Eyring's, with no tunnelling or recrossing. The continuum is that of pure water at 25 °C at every temperature, which is a rough stand-in for a hot or concentrated bath, and its own entropy is counted in the energy. Bringing molecules together costs a gas's entropy here, so a barrier from the separate reactants probably grows too fast with temperature, by roughly 15 kJ/mol in 100 K, and these rates give no reliable activation energy."}, "known_errors": "These calculations missed their check against measurements, in every method. On 31 measured rates of molecules in water, ωB97M-V's barriers are 13 kJ/mol (17%) off on average, which is over a hundredfold in rate. It orders 49 of 53 clearly different pairs of molecules' rates rightly, but its differences are about as far off as the measured ones are large. Against 19 etch rates of Si, Ge and their compounds, each taken as one site's barrier, it's 27 kJ/mol (30%) off, and orders only 16 of 21 clear pairs rightly, so it doesn't predict selectivities. Its 22 activation energies are 30 kJ/mol (51%) too low on average. No molecule tested an oxidation, fluoride's attack on Si, or any bond of Si or Ge but Si–O, and nothing tested HfO₂, ZrO₂, a low-k film or any III–V compound but AlN. For bonds of Ge, ωB97M-V rightly makes SiGe slower than Si in TMAH, but with a barrier 40 kJ/mol (46%) too high. That of Ge in H₂O₂ is 57 (83%) too high, which wrongly makes it slower than Si there, though it really etches far faster. In our own tests, three new searches in place of the one, with an earlier and less thorough way of following them up, moved 102 barriers by 4 kJ/mol (6%) on average, 13 of them by over 10, and by at most 26. Converging and vibrating the structures again in a triple-zeta basis on every atom moved 21 smaller cases' barriers by 1.2 kJ/mol (1.4%) on average, and by at most 4. The forces leave out the grid's response. Adding it, on a finer grid, moved 34 structures' free energies by 0.3 kJ/mol on average (0.4% of a typical barrier), and by at most 3.", "separate_reactants": {"about": "The zero of every level is the cluster alone at 1 mol/L, and the etchant together with its waters at 1 mol/L, each in the continuum.", "cluster": {"centre": "Ge2", "centre's_charge": 1.45, "centre's_neighbours": [{"atoms": "Ge2–Si5", "group": "SiH₃, which leaves", "length_ang": 2.403, "bond_order": 0.9, "charge": 0.47}, {"atoms": "Ge2–O1", "group": "OH", "length_ang": 1.777, "bond_order": 0.81, "charge": -0.86, "hydrogen_bonds_accepted": 0, "angle_from_the_leaving_atom": 124}, {"atoms": "Ge2–F3", "group": "F", "length_ang": 1.781, "bond_order": 0.61, "charge": -0.59, "hydrogen_bonds_accepted": 0, "angle_from_the_leaving_atom": 113}, {"atoms": "Ge2–F4", "group": "F", "length_ang": 1.774, "bond_order": 0.63, "charge": -0.58, "hydrogen_bonds_accepted": 0, "angle_from_the_leaving_atom": 114}], "highest_filled_eV": -11.091, "lowest_empty_eV": 0.636, "imaginary_modes_counted_as_real_per_cm": ["46i"]}, "etchant_with_its_waters": {"molecules": "F⁻ + 3 H₂O", "highest_filled_eV": -11.043, "imaginary_modes_counted_as_real_per_cm": ["44i"]}}, "mechanism": "associative: the centre takes a new group, and the bond breaks afterwards", "lowest_path_found": [{"point": "the reactants' complex", "molecules": "GeSiH₄OF₂ + F⁻ + 3 H₂O", "free_energy_at_25_C_kJ_per_mol": {"ωB97M-V": 15.8, "PBE0-D3(BJ)": 21.7, "r²SCAN-D4": 11.9, "LC-ωPBE-D3(BJ)": 22.9, "CCSD(T)": 24.7, "ωB97M-V in C-PCM": 2.7}, "energy_without_thermal_terms_by_ωB97M-V_kJ_per_mol": -56.0, "centre": "Ge2", "centre's_charge": 1.39, "centre's_neighbours": [{"atoms": "Ge2–Si5", "group": "SiH₃, which leaves", "length_ang": 2.38, "bond_order": 0.91, "charge": 0.46}, {"atoms": "Ge2–O1", "group": "OH", "length_ang": 1.765, "bond_order": 0.83, "charge": -0.9, "hydrogen_bonds_accepted": 0, "angle_from_the_leaving_atom": 131}, {"atoms": "Ge2–F3", "group": "F", "length_ang": 1.791, "bond_order": 0.59, "charge": -0.6, "hydrogen_bonds_accepted": 0, "angle_from_the_leaving_atom": 113}, {"atoms": "Ge2–F4", "group": "F", "length_ang": 1.807, "bond_order": 0.57, "charge": -0.61, "hydrogen_bonds_accepted": 0, "angle_from_the_leaving_atom": 108}]}, {"point": "held point 1", "what": "No lower saddle was found for this part, in which Ge2–F6 forms. In its place this is the structure relaxed with Ge2–F6 held apart, from which DFT falls to the bonded side when it's let go.", "force_left_on_that_bond_eV_per_ang": 0.07, "free_energy_at_25_C_kJ_per_mol": {"ωB97M-V": 22.9, "PBE0-D3(BJ)": 22.9, "r²SCAN-D4": 17.0, "LC-ωPBE-D3(BJ)": 27.0, "CCSD(T)": 25.9, "ωB97M-V in C-PCM": 20.0}, "energy_without_thermal_terms_by_ωB97M-V_kJ_per_mol": -46.1, "centre": "Ge2", "centre's_charge": 1.42, "centre's_neighbours": [{"atoms": "Ge2–Si5", "group": "SiH₃, which leaves", "length_ang": 2.401, "bond_order": 0.9, "charge": 0.46}, {"atoms": "Ge2–O1", "group": "OH", "length_ang": 1.763, "bond_order": 0.85, "charge": -0.89, "hydrogen_bonds_accepted": 0, "angle_from_the_leaving_atom": 126}, {"atoms": "Ge2–F3", "group": "F", "length_ang": 1.796, "bond_order": 0.59, "charge": -0.58, "hydrogen_bonds_accepted": 1, "angle_from_the_leaving_atom": 113}, {"atoms": "Ge2–F4", "group": "F", "length_ang": 1.782, "bond_order": 0.61, "charge": -0.59, "hydrogen_bonds_accepted": 0, "angle_from_the_leaving_atom": 112}, {"atoms": "Ge2–F6", "group": "F", "length_ang": 3.368, "bond_order": 0, "charge": -0.67, "hydrogen_bonds_accepted": 3, "angle_from_the_leaving_atom": 59}], "other_imaginary_modes_counted_as_real_per_cm": ["32i"]}, {"point": "intermediate 1", "what": "an adduct", "molecules": "GeSiH₄OF₃⁻ + 3 H₂O", "free_energy_at_25_C_kJ_per_mol": {"ωB97M-V": -4.0, "PBE0-D3(BJ)": 1.4, "r²SCAN-D4": -9.1, "LC-ωPBE-D3(BJ)": 5.2, "CCSD(T)": 7.8, "ωB97M-V in C-PCM": -14.2}, "energy_without_thermal_terms_by_ωB97M-V_kJ_per_mol": -80.2, "centre": "Ge2", "centre's_charge": 1.42, "centre's_neighbours": [{"atoms": "Ge2–Si5", "group": "SiH₃, which leaves", "length_ang": 2.39, "bond_order": 0.91, "charge": 0.42}, {"atoms": "Ge2–O1", "group": "OH", "length_ang": 1.811, "bond_order": 0.73, "charge": -0.84, "hydrogen_bonds_accepted": 1, "angle_from_the_leaving_atom": 129}, {"atoms": "Ge2–F3", "group": "F", "length_ang": 1.883, "bond_order": 0.47, "charge": -0.67, "hydrogen_bonds_accepted": 0, "angle_from_the_leaving_atom": 97}, {"atoms": "Ge2–F4", "group": "F", "length_ang": 1.922, "bond_order": 0.42, "charge": -0.63, "hydrogen_bonds_accepted": 1, "angle_from_the_leaving_atom": 89}, {"atoms": "Ge2–F6", "group": "F", "length_ang": 1.811, "bond_order": 0.56, "charge": -0.58, "hydrogen_bonds_accepted": 1, "angle_from_the_leaving_atom": 120}]}, {"point": "saddle 1", "what": "Between the two ends of its descents, Ge2–O9 forms, Ge2–Si5 breaks and H19 moves from O9 to Si5.", "unstable_mode_per_cm": "211i", "that_mode_mostly_changes": ["Si5–H19"], "free_energy_at_25_C_kJ_per_mol": {"ωB97M-V": 150.7, "PBE0-D3(BJ)": 150.1, "r²SCAN-D4": 132.0, "LC-ωPBE-D3(BJ)": 166.3, "CCSD(T)": 176.5, "ωB97M-V in C-PCM": 135.8}, "energy_without_thermal_terms_by_ωB97M-V_kJ_per_mol": 82.0, "centre": "Ge2", "centre's_charge": 1.83, "centre's_neighbours": [{"atoms": "Ge2–Si5", "group": "SiH₃, which leaves", "length_ang": 3.444, "bond_order": 0.12, "charge": -0.17}, {"atoms": "Ge2–O1", "group": "OH", "length_ang": 1.791, "bond_order": 0.73, "charge": -0.84, "hydrogen_bonds_accepted": 1, "angle_from_the_leaving_atom": 172}, {"atoms": "Ge2–F3", "group": "F", "length_ang": 1.811, "bond_order": 0.54, "charge": -0.62, "hydrogen_bonds_accepted": 0, "angle_from_the_leaving_atom": 85}, {"atoms": "Ge2–F4", "group": "F", "length_ang": 1.79, "bond_order": 0.59, "charge": -0.58, "hydrogen_bonds_accepted": 0, "angle_from_the_leaving_atom": 78}, {"atoms": "Ge2–F6", "group": "F", "length_ang": 1.813, "bond_order": 0.55, "charge": -0.61, "hydrogen_bonds_accepted": 0, "angle_from_the_leaving_atom": 84}, {"atoms": "Ge2–O9", "group": "OH₂", "length_ang": 1.91, "bond_order": 0.52, "charge": -0.71, "hydrogen_bonds_accepted": 0, "angle_from_the_leaving_atom": 65}], "other_changing_bonds": [{"atoms": "Si5–H19", "length_ang": 2.124, "bond_order": 0.28}, {"atoms": "O9–H19", "length_ang": 1.066, "bond_order": 0.58}]}, {"point": "the products' complex", "molecules": "GeH₂O₂F₃⁻ + SiH₄ + 2 H₂O", "free_energy_at_25_C_kJ_per_mol": {"ωB97M-V": -30.2, "PBE0-D3(BJ)": -11.7, "r²SCAN-D4": -32.2, "LC-ωPBE-D3(BJ)": -20.2, "CCSD(T)": -16.7, "ωB97M-V in C-PCM": -40.1}, "energy_without_thermal_terms_by_ωB97M-V_kJ_per_mol": -98.6, "centre": "Ge2", "centre's_charge": 1.85, "centre's_neighbours": [{"atoms": "Ge2–Si5", "group": "SiH₄, which leaves", "length_ang": 4.325, "bond_order": 0, "charge": 0.57}, {"atoms": "Ge2–O1", "group": "OH", "length_ang": 1.796, "bond_order": 0.72, "charge": -0.85, "hydrogen_bonds_accepted": 1}, {"atoms": "Ge2–F3", "group": "F", "length_ang": 1.822, "bond_order": 0.52, "charge": -0.64, "hydrogen_bonds_accepted": 0}, {"atoms": "Ge2–F4", "group": "F", "length_ang": 1.847, "bond_order": 0.5, "charge": -0.63, "hydrogen_bonds_accepted": 0}, {"atoms": "Ge2–F6", "group": "F", "length_ang": 1.782, "bond_order": 0.59, "charge": -0.59, "hydrogen_bonds_accepted": 0}, {"atoms": "Ge2–O9", "group": "OH", "length_ang": 1.8, "bond_order": 0.71, "charge": -0.84, "hydrogen_bonds_accepted": 1}]}], "barrier": {"at_25_C_kJ_per_mol": {"ωB97M-V": 154.7, "PBE0-D3(BJ)": 150.1, "r²SCAN-D4": 141.2, "LC-ωPBE-D3(BJ)": 166.3, "CCSD(T)": 176.5, "ωB97M-V in C-PCM": 150.0}, "range_over_the_methods_kJ_per_mol": 35.3, "that_range_as_percent_of_ωB97M-V's_barrier": 23, "by_ωB97M-V_it_runs": "from intermediate 1 to saddle 1", "its_parts_by_ωB97M-V_kJ_per_mol": {"energy_in_a_vacuum": 183.5, "the_continuum": -21.3, "zero_point_energy": -11.9, "thermal_enthalpy": -3.7, "minus_T_times_entropy": 8.1}, "the_same_rise_by_the_structures'_B3LYP-D4_kJ_per_mol": 177.4}, "rates": [{"celsius": 25, "barrier_by_ωB97M-V_kJ_per_mol": 154.7, "log10_of_the_rate_per_second_with_1_mol_per_L_of_etchant": {"ωB97M-V": -14.3, "PBE0-D3(BJ)": -13.5, "r²SCAN-D4": -11.9, "LC-ωPBE-D3(BJ)": -16.3, "CCSD(T)": -18.1, "ωB97M-V in C-PCM": -13.5}, "log10_of_the_dilute_rate_constant_from_the_separate_reactants_by_ωB97M-V_L_per_mol_s": -13.6}, {"celsius": 80, "barrier_by_ωB97M-V_kJ_per_mol": 163.0, "log10_of_the_rate_per_second_with_1_mol_per_L_of_etchant": {"ωB97M-V": -11.2, "PBE0-D3(BJ)": -11.2, "r²SCAN-D4": -8.5, "LC-ωPBE-D3(BJ)": -13.5, "CCSD(T)": -15.1, "ωB97M-V in C-PCM": -9.5}}], "net_reaction": {"about": "That bond's reaction with the neutral reagent, between separate molecules in the continuum with no explicit water, each at 1 mol/L but for water, which is pure. Against eight measured equilibria, ωB97M-V's net reactions are 28 kJ/mol (109%) too favourable for the four in which HF replaces a borate's OH, and 6 (47%) off on average for the rest. Against the NBS tables (Wagman et al., J. Phys. Chem. Ref. Data 11, Suppl. 2, 1982), ωB97M-V in SMD hydrates a lone HF 14 kJ/mol (43%) too weakly, and a water 4 kJ/mol (16%) too strongly, which by itself makes the side with HF too high.", "smiles": "F + [OH][Ge]([F])([F])[SiH3] >> [OH][Ge]([F])([F])[F] + [SiH4]", "free_energy_at_25_C_kJ_per_mol": {"ωB97M-V": -13.9, "PBE0-D3(BJ)": -1.9, "r²SCAN-D4": -16.9, "LC-ωPBE-D3(BJ)": -9.3, "CCSD(T)": -9.1, "ωB97M-V in C-PCM": -11.9}, "energy_without_thermal_terms_by_ωB97M-V_kJ_per_mol": -7.0}, "other_saddles_or_held_points": {"about": "These are the structures' own B3LYP-D4 energies, with no thermal terms, above the reactants' complex. None is on the paths above.", "list": [{"between": ["the reactants' complex", "an adduct"], "is_a_saddle": true, "energy_kJ_per_mol": 53.1, "changing_bonds_ang": ["Ge–F 2.48", "Ge–O 2.23"]}, {"between": ["the products' complex", "an intermediate with the bond broken and a new group on the centre"], "is_a_saddle": true, "energy_kJ_per_mol": 167.9, "changing_bonds_ang": ["O–H 1.15", "Si–H 1.94"]}, {"between": ["the products' complex", "an adduct"], "is_a_saddle": true, "energy_kJ_per_mol": 169.6, "changing_bonds_ang": ["Ge–Si 3.39", "Si–H 2.10", "O–H 1.07", "O–H 1.03", "O–H 1.53"]}, {"between": ["intermediate 1", "an intermediate with the bond broken and a new group on the centre"], "is_a_saddle": true, "energy_kJ_per_mol": 174.5, "changing_bonds_ang": ["Ge–Si 3.52", "O–H 1.05", "O–H 1.48"]}, {"between": ["an intermediate with the bond broken and a new group on the centre", "an adduct"], "is_a_saddle": true, "energy_kJ_per_mol": 174.8, "changing_bonds_ang": ["Ge–Si 3.62"]}]}, "starts_in_the_search": 7508, "series": ["Ge–SiH₃, with OH or F on the centre, in which what changes is the number of F groups on the centre", "Ge(OH)F₂–SiH₃ with each etchant"], "structures_ang": {"the separate cluster": ["O -1.035 1.188 -1.608", "Ge 0.016 -0.058 -0.899", "F -0.536 -1.577 -1.648", "F 1.486 0.200 -1.857", "Si 0.407 -0.277 1.462", "H -1.753 1.467 -1.014", "H 0.933 1.030 1.906", "H -0.906 -0.601 2.056", "H 1.389 -1.372 1.602"], "the reactants' complex": ["O -1.487 -1.350 0.187", "Ge -0.190 -0.971 1.323", "F 0.433 -2.610 1.689", "F -1.099 -0.784 2.873", "Si 1.514 0.689 1.255", "F -1.980 0.619 -1.372", "O 0.168 0.184 -2.727", "O -1.250 1.863 0.803", "O 1.440 -1.448 -0.934", "H -1.698 -0.596 -0.447", "H 1.491 1.360 -0.057", "H 2.792 -0.030 1.466", "H 1.277 1.625 2.375", "H -0.671 0.411 -2.231", "H 1.000 -0.893 -1.626", "H 0.655 1.019 -2.803", "H -1.994 1.796 1.420", "H 1.187 -2.359 -1.145", "H -1.588 1.475 -0.049"], "held point 1": ["O 1.124 2.463 0.162", "Ge 1.218 1.265 -1.127", "F -0.074 1.739 -2.281", "F 2.598 1.889 -2.066", "Si 1.358 -1.113 -0.821", "F -1.086 -0.398 0.681", "O -1.450 -2.886 1.349", "O -2.524 0.515 -1.298", "O -0.203 1.420 2.229", "H 0.666 2.110 0.982", "H 0.175 -1.732 -1.443", "H 2.588 -1.470 -1.571", "H 1.535 -1.383 0.616", "H -1.289 -1.937 1.092", "H -0.584 -3.313 1.275", "H -1.997 0.154 -0.536", "H -1.865 1.008 -1.813", "H 0.379 1.010 2.885", "H -0.570 0.659 1.683"], "intermediate 1": ["O -0.641 -0.332 1.468", "Ge 0.046 1.119 0.629", "F 1.044 1.548 2.168", "F -0.839 0.505 -0.964", "Si -0.948 3.269 0.314", "F 1.604 0.702 -0.194", "O 2.515 -1.982 -0.042", "O -0.928 -1.856 -2.218", "O -0.141 -2.817 0.297", "H -0.332 -0.341 2.389", "H -0.502 3.776 -1.006", "H -2.418 3.083 0.320", "H -0.537 4.198 1.392", "H 1.623 -2.381 0.086", "H 2.319 -1.029 -0.107", "H -0.876 -0.955 -1.820", "H -0.195 -1.891 -2.852", "H -0.360 -1.979 0.765", "H -0.434 -2.637 -0.625"], "saddle 1": ["O 1.692 -1.251 -1.050", "Ge 1.102 -0.353 0.383", "F -0.320 -1.449 0.613", "F 1.824 -1.043 1.868", "Si -0.365 1.550 2.851", "F 2.388 0.926 0.405", "O -0.346 -1.714 -2.873", "O -1.990 0.094 -1.700", "O -0.092 1.006 -0.231", "H 2.490 -0.844 -1.425", "H 0.864 1.971 3.628", "H -1.310 2.670 3.240", "H -0.887 0.451 3.753", "H 0.440 -1.572 -2.295", "H -0.060 -1.448 -3.761", "H -2.674 -0.388 -1.209", "H -1.472 -0.603 -2.186", "H -0.911 0.645 -0.748", "H -0.373 1.355 0.736"], "the products' complex": ["O -1.883 0.810 -0.597", "Ge -0.403 1.354 -1.457", "F -0.909 0.374 -2.908", "F 0.116 2.380 -0.013", "Si 0.751 0.164 2.537", "F -0.526 2.840 -2.434", "O 0.941 -2.217 -0.875", "O -1.832 -2.028 -0.401", "O 1.177 0.493 -1.452", "H -1.899 1.183 0.299", "H 1.833 0.114 1.525", "H 0.702 1.514 3.151", "H 1.032 -0.839 3.596", "H -0.869 -2.166 -0.543", "H 1.431 -2.360 -0.052", "H -1.930 -1.055 -0.447", "H -0.550 -0.149 1.904", "H 1.075 -1.263 -1.083", "H 1.743 0.850 -0.748"]}, "run_times": ["search by a learned potential (OrbMol-v2) plus a model of solvation, 2 runs (10 to 19 atoms): 170 to 1,202 s each on 16 vCPUs (AMD EPYC, Intel Xeon).", "convergence of saddles, with the descents to their ends, by B3LYP-D4 in C-PCM water, in PySCF, 8 runs (19 atoms): 339 to 2,341 s each on 8 vCPUs (AMD EPYC).", "relaxation of the lowest candidates by B3LYP-D4 in C-PCM water, in PySCF, 4 runs (19 atoms): 141 to 318 s each on 8 vCPUs (AMD EPYC, Intel Xeon).", "vibrations by B3LYP-D4 in C-PCM water, in PySCF, 5 runs (19 atoms): 234 to 523 s each on 16 vCPUs (AMD EPYC, Intel Xeon).", "def2-TZVPD single points in PySCF, in four functionals in SMD water, and in ωB97M-V also in C-PCM and a vacuum, 13 runs (2 to 19 atoms): 11 to 580 s each on 4 vCPUs (AMD EPYC, Intel Xeon).", "search by a learned potential (OrbMol-v2) plus a model of solvation, 4 runs (2 to 9 atoms): 11 to 177 s each on 4 vCPUs (AMD EPYC).", "relaxation of the lowest candidates by B3LYP-D4 in C-PCM water, in PySCF, 5 runs (2 to 10 atoms): 12 to 149 s each on 4 vCPUs (AMD EPYC, Intel Xeon).", "vibrations by B3LYP-D4 in C-PCM water, in PySCF, 5 runs (2 to 10 atoms): 7 to 134 s each on 4 vCPUs (AMD EPYC, Intel Xeon)."]}